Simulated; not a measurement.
{"formula": "HoCrO4", "space_group": "I4_122", "property": "vacancy", "of": {"defect": "O vacancy", "charge": 0}, "method": {"name": "r²SCAN+U (U = 1 eV on Cr) supercell, relaxed in a fixed cell", "program": "our DFT code", "known_error": ""}, "notes": ["It is in a ferromagnetic supercell of 72 atoms that repeats every 10.0 Å.", "The 4f electrons of Ho are held in the core, so a vacancy's electrons or holes can't change their number here. If they do in the real crystal, the vacancy takes less energy.", "With a U, the energy of elemental O has a shift that is fitted to measured formation enthalpies.", "In the compound the chemical potential of O is at most its element's, and wherever it is lower, the vacancy costs less by as much.", "Only the neutral defect was calculated, though in a crystal with a gap a charged one may cost less.", "The remaining notes are on the crystal's structure and ground state.", "Ho is calculated as trivalent, with its 4f electrons held in the core, so their moment and levels are left out. Its PAW file is pslibrary's, regenerated with an added f projector that was set by agreement with VASP.", "r²SCAN+U can choose the wrong magnetic order, or give one to a crystal that really has none.", "With a U, an order of the d orbitals can distort a crystal far more than it really does."], "values": {"formation_energy_with_its_atom_put_in_its_element_eV": 3.96, "element_as": "O₂'s fitted energy", "change_of_net_moment_without_4f_moments_muB": 2.0}, "structure": {"cell": {"a": 7.074, "c": 6.211}, "sites": [["Ho", "4a", 0, 0, 0], ["Cr", "4b", 0, 0, 0.5], ["O", "16g", 0.0049, 0.6835, 0.925]], "relaxed_in": "r²SCAN+U (U = 1 eV on Cr)", "starting_structure": "a measured one from the Crystallography Open Database"}, "ground_state": {"method": "r²SCAN+U", "program": "our DFT code", "energy_above_hull_meV_per_atom": 0, "magnetic_order_without_4f_moments": "ferromagnetic"}, "notes_on_the_results": {"notes": ["Relaxing moves the nearest atom, Cr, by 0.22 Å outwards.", "The crystal's gap in r²SCAN+U is 0.38 eV, and the vacancy leaves no level deep in it, and no free electrons or holes. Its filled levels lie in the valence band or near it, so any electrons that it frees lie that low, which doesn't rule out a deep donor.", "Taken as a simple anion's, the vacancy frees two electrons. A U can hold them on single atoms, so relaxations were started with them on chosen atoms, and with none chosen. In the lowest, they go mainly to 1 Cr at 1.7 Å from the empty site. The moment within that atom's sphere is 2.0 μB, against 0.8 in the crystal. Every start ended in that state. Other placements may be lower.", "A learned potential (PET-OMat) gave DFT its first guess, and found no other low minimum by pushing the atoms around this vacancy.", "The remaining notes are on the crystal's structure and ground state.", "The crystal's structure is within 0.1 Å of space group I4_1/amd.", "The crystal's relaxation began in space group I4_1/amd with 12 atoms in the primitive cell, and didn't keep that symmetry.", "In our tests on oxides of tetravalent or pentavalent Cr, so narrow a gap in r²SCAN with a U was typically a quarter of HSE06's. So it may be several times too narrow, though the only one that we could set against measurement was too wide."]}, "run_times": {"this_property": ["The learned potential PET-OMat, relaxations of a supercell with a vacancy (71 atoms, 1 defect position): 73 s on 16 vCPUs (AMD EPYC).", "Our DFT code, r²SCAN+U relaxation in a fixed cell, 4 runs (16 k-points, spin-polarised): from 2.5 min (72 atoms, 6 steps) to 13 min (71 atoms, 11 steps) on 16 vCPUs, summing to 30 min.", "Our DFT code, r²SCAN+U single point, 2 runs (12 atoms, spin-polarised): 36 s (96 k-points) and 58 s (288 k-points) on 4 vCPUs (Intel Xeon).", "Our DFT code, r²SCAN+U single point (71 atoms, 48 k-points, spin-polarised): 3.8 min on 16 vCPUs (AMD EPYC).", "Together these used 9.5 vCPU-hours.", "Its runs, timed or not, include those on the perfect crystal, but not any shared ones behind its element's energy."]}}